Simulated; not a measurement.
{"formula": "LaNi5Ga2", "space_group": "Immm", "property": "optical response and colour of a metal", "method": {"name": "r²SCAN", "program": "dft", "known_error": "In our tests on 21 metals, its reflectance near 633 nm missed the measured one by 4 percentage points in the median, but by 19 to 28 in copper, TiN and AuAl₂, and in an earlier test by 38 in VN."}, "notes": ["The spectrum is that of independent particles, without local fields or spin–orbit coupling. The free electrons' damping isn't calculated, but taken as 0.1 eV. The transitions between bands are smeared by 0.1 eV, and their lifetimes, which would smooth peaks and dips, are left out.", "A reflectance is a flat surface's at normal incidence, and the colour is that of its mirror reflection in daylight. They and ε are means over polarisations. The film is free-standing and has that mean ε, and the sunlight is AM1.5G. The sphere is far smaller than the wavelength, and a value for a range is a mean over photon energy.", "r²SCAN misplaces the f levels of La, so the transitions from or to them are unreliable.", "The lowest plasmon is taken as the first energy at which ε₁ rises through zero with an ε₂ under 2, or under 5 if that zero is sharp. The strongest peak of energy loss can lie far higher. Over 8 eV ε₁ often grazes zero, so the plasmon can be many eV wide, and another zero could have counted. Its energy hasn't been tested against measurement."], "values": {"unscreened_plasma_energy_of_free_electrons_eV": 3.86, "least_unscreened_plasma_energy_over_polarisations_eV": 3.11, "polarisation_of_plasmon_and_onset": "along b", "lowest_plasmon_eV": 14.22, "interband_onset_eV": null, "reflectance_percent": {"450 nm": 54, "550 nm": 59, "633 nm": 65, "650 nm": 65}, "permittivity_at_633_nm": {"ε1": -9.6, "ε2": 21}, "interband_ε2": {"0.5 eV": 57, "0.75 eV": 46, "1 eV": 43, "1.25 eV": 41, "1.5 eV": 35, "2 eV": 19, "3 eV": 11, "5 eV": 6.8}, "plasmonic_quality_−ε1/ε2_at_633_nm": 0.47, "colour_CIELAB": {"L*": 82, "a*": 2, "b*": 5, "C*": 6}, "sunlight_absorbed_by_an_opaque_piece_percent": 37, "daylight_through_a_10_nm_film_percent": 25, "width_of_hyperbolic_range_eV": 0.0, "absorption_of_a_small_sphere_in_water_um2_per_um3": {"400 to 700 nm": 18, "700 to 1350 nm": 3.8}, "mean_interband_ε2_from_800_to_2500_nm": 43}, "structure": {"cell": {"a": 3.735, "b": 6.567, "c": 9.495}, "sites": [["La", "2a", 0, 0, 0], ["Ni", "2d", 0.5, 0, 0.5], ["Ni", "8l", 0, 0.1847, 0.3643], ["Ga", "4j", 0.5, 0, 0.2591]], "relaxed_in": "r²SCAN", "starting_structure": "a calculated one from the Alexandria database"}, "ground_state": {"method": "r²SCAN", "program": "dft", "energy_above_hull_meV_per_atom": 113, "magnetic_order": "none"}, "notes_on_the_results": {"notes": ["The free electrons' plasma energy is 3.86 eV (4.1 along a, 4.3 along b and 3.1 along c). The plasmon is given for light polarised along b, where the crystal conducts best. That polarisation's ε₁ first rises through zero at 0.89 eV, but with an ε₂ of 42 that is too damped to count as a plasmon. The lowest zero that is sharp, or has little loss, is the plasmon at 14.22 eV.", "For light polarised along b, the ε₂ of the transitions between bands is already over 1 at 0.3 eV, the lowest energy that is looked at, so no onset is given. A clear window, in which it stays under 1 just above the plasmon, is looked for only where the plasmon lies under 5 eV.", "The absorption of a small sphere of it in water has no strong, clear peak between 0.5 and 5 eV, but rises to 73 μm² per μm³ by 5 eV. The sphere's plasmon needs ε₁ near −3.5 and a small ε₂.", "From 6.81 eV to 7.39 eV, ε₁ is negative for one polarisation and positive for another, and that is the widest of several such stretches. But to count as hyperbolic it has to be larger in size than ε₂ in both, and no such range is 0.05 eV wide. Within that stretch it comes nearest at 7.20 eV, where ε is −0.05 + 4.0i along a, −1.7 + 4.8i along b and 0.26 + 4.5i along c."]}, "run_times": {"this_property": ["r²SCAN single point with independent-particle optics (8 atoms, 540 k-points, 270-point k-mesh for the optics, 139 bands, k·p interpolation between the k-points): 2.7 min on 4 vCPUs (Intel Xeon)."]}}